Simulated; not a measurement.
{"formula": "Y3Ag4Al2", "space_group": "C2/m", "property": "plasma frequency and Fermi velocity", "method": {"name": "r²SCAN", "program": "The DFT code and BoltzTraP2 26.3.1", "known_error": "In our tests on 28 metals, its plasma frequencies missed the measured ones by 13% in the median and were mostly too high, most of all in the magnets Fe and FeSn, at 1.7 and 2.6 times the measured."}, "notes": ["BoltzTraP2 interpolated the bands from 2186 irreducible k-points. The sums over the Fermi surface are at 300 K, without spin–orbit coupling. The plasma frequency is Drude's, unscreened. All electrons are taken to have one mean free path λ, which isn't calculated. Correlations that make electrons heavier are left out."], "values": {"plasma_frequency_eV": 3.76, "rms_fermi_velocity_1e5_m_per_s": 4.46, "resistivity_times_mean_free_path_1e-16_ohm_m2": 16.7, "lowest_plasma_frequency_eV": 3.21, "highest_plasma_frequency_eV": 4.3, "resistivity_times_mean_free_path_along_best_axis_1e-16_ohm_m2": 13.4, "resistivity_times_mean_free_path_along_worst_axis_1e-16_ohm_m2": 23.1}, "structure": {"cell": {"a": 10.795, "b": 4.588, "c": 8.749, "beta": 115.29}, "sites": [["Y", "2a", 0, 0, 0], ["Y", "4i", 0.3496, 0, 0.3172], ["Ag", "4i", 0.0849, 0, 0.4104], ["Ag", "4i", 0.2841, 0, 0.9368], ["Al", "4i", 0.3596, 0, 0.6899]], "relaxed_in": "r²SCAN", "starting_structure": "a calculated one from the Alexandria database"}, "ground_state": {"method": "r²SCAN", "program": "dft", "energy_above_hull_meV_per_atom": 43, "magnetic_order": "none"}, "notes_on_the_results": {"notes": ["The plasma frequency is 4.30 eV along b, 3.68 at 15° from the normal to the bc plane and 3.21 at 15° from c, with a root mean square of 3.76. On their own k-mesh, these sums have 0.59 states per eV and atom at the Fermi level.", "The resistivity times λ is 13.4 × 10⁻¹⁶ Ω m² along b, 16.1 at 13° from the normal to the bc plane and 23.1 at 13° from c, with a harmonic mean of 16.7."]}, "run_times": {"this_property": ["r²SCAN single point with band energies, 8 runs (9 atoms, 240 k-points): from 10 s (bands at 116 k-points) to 28 s (bands at 1,093 k-points) on 16 vCPUs (AMD EPYC), summing to 2.5 min.", "BoltzTraP2, band interpolation and Boltzmann transport, 4 runs (9 atoms, 6 bands): from 4 s (116 irreducible k-points) to 24 s (2,186 irreducible k-points) on 4 vCPUs (AMD EPYC), summing to 38 s.", "Together these used 43 vCPU-minutes."]}}